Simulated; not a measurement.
{"material": "amorphous SiO₂/largely crystalline HfO₂ with an oxide layer of 75% Ce and 25% Al", "family": "dipole layers between amorphous silica and largely crystalline hafnia", "design": {"dopant": "Al", "codopant": "Ce", "share": 75}, "added_cations_1e14_per_cm2": {"Al": 1.81, "Ce": 5.44}, "method": "Learned potentials made this structure. NEP89 quenched the two films, and PET-MAD relaxed them, and then, with every mass set to 25 u, melted the middle of the stack at 5000 K, held it at 3200 K for 4.5 ps, cooled it to 1400 K in 9 ps and then to 100 K, and relaxed it. r²SCAN at 500 eV (PAW, Γ point, dipole correction) then relaxed it for up to 12 steps, towards 0.12 eV/Å. Atoms tagged 0 stayed where the potentials put them, and those tagged 2 moved as one body. The undoped stacks' and crystalline oxides' values were calculated beforehand in the DFT code, with the same PAW files. A threshold shift is the vacuum step of a blank, which is the same stack with a layer of HfO₂, less this stack's.", "check_against_measurements": "This method missed its check: for six elements, differences between mean shifts were 0.32 V off, where 0.25 was allowed and predicting no change gives 0.44. That supports a large change's direction, and not its size. The other quantities are unchecked. Measured with Al alone, in other stacks: +40 mV for each 10¹⁴/cm² (Suarez-Segovia et al., IEEE Electron Device Letters), and +0.12 V for 0.56 nm of its oxide (Zheng et al., IEEE Transactions on Electron Devices, 2022). No measured shift was compared for Ce.", "limits": "There is no silicon channel, gate metal or fixed charge, and the layer was put at the interface by hand. The potentials have no explicit long-range electrostatics. PET-MAD's energies favour large dipoles more than r²SCAN's do, so it probably exaggerates differences between layers. The slab's free faces can set its gap. The melt's height is fixed by an assumed volume for each oxide, which the added thickness mostly repeats.", "note": "This is one small glass. Its step scatters from glass to glass by 0.6 to 1.2 V, depending on the layer, so only the mean of many is a prediction. A state's shares are as the DFT code divides it among the atoms, and another division would give other shares.", "zero_of_the_shifts": "The blank only adds HfO₂ to HfO₂, which should shift nothing, yet its vacuum step lies 0.26 ± 0.05 V from that of the stack with no layer, for an unknown cause. So the zero of these shifts is unsure by about that much, and those from the blank were mostly more negative than the measured ones.", "threshold_shift_of_all_cells_V": {"mean": -0.369, "standard_error": 0.062, "cells": 121, "mean_from_the_stack_with_no_layer": -0.102}, "left_out_of_the_mean_because": "the gap was under 0.2 eV", "r2SCAN": {"vacuum_step_hafnia_less_silica_eV": -0.007, "slab_gap_eV": 0.11, "highest_filled_state_shares": {"O": 0.96, "Si": 0.0, "Hf": 0.04, "Al": 0.0, "Ce": 0.0}, "lowest_empty_state_shares": {"O": 0.03, "Si": 0.0, "Hf": 0.0, "Al": 0.0, "Ce": 0.96}, "threshold_shift_V": -0.909, "largest_force_left_eV_per_angstrom": 0.337, "dopants": {"Al": {"effective_coordination_number": 3.96, "oxygen_bond_angstrom": 1.758, "share_of_its_oxygens_on_Si": 0.5, "share_of_its_oxygens_on_Hf": 0.38}, "Ce": {"effective_coordination_number": 4.88, "oxygen_bond_angstrom": 2.238, "share_of_its_oxygens_on_Si": 0.41, "share_of_its_oxygens_on_Hf": 0.69}}, "Si_O_Si_bridges": 38, "oxygens_on_one_Si": 20, "O_O_bonds": 0}, "structure_from_the_learned_potentials": {"cell_angstrom": [10.5, 10.5, 30.0], "elements": "O O O O O O O O O O Si O O Si O Si O Si Si Si O O Si O Si Si O O O O O O O O O Si Si Si Si O O O O Si Si Si Si O O O O O O Si O Si Si Si O Si Si O O O Si O O O O O O O O O Hf O O Hf O O O O Hf Hf O Hf Hf O O O O O O O Hf Hf Hf O O O Hf O O O O Hf O O O O O Hf Hf O O O O Hf O O O Hf Hf O O Hf Hf O O O Hf O Hf O O Hf Hf O Hf O Hf O O O O O O Al O O O Ce O O O Ce O O O Ce Ce O Ce Al Ce O O", "tags": "11111101011001100110110011000111111010000000110010101101010001010100000021221212222211112112111112211221111222121222221121212211222221111121221111111111111111111111111", "positions_angstrom": [[7.894, 2.695, 14.986], [1.942, 4.655, 16.288], [9.795, 10.472, 20.972], [1.459, 0.453, 10.277], [5.703, 9.536, 13.542], [9.712, 0.298, 13.746], [4.453, 9.65, 7.164], [9.601, 10.094, 11.193], [8.537, 1.467, 6.715], [8.428, 6.969, 11.076], [4.092, 2.438, 16.013], [7.376, 3.233, 5.402], [0.946, 4.693, 7.404], [7.197, 2.881, 13.508], [5.701, 0.152, 11.012], [6.876, 3.673, 9.326], [5.668, 2.308, 6.927], [5.445, 0.364, 12.613], [1.493, 2.055, 10.64], [7.638, 4.477, 6.443], [7.52, 4.682, 10.378], [6.973, 2.118, 9.807], [7.037, 1.801, 6.187], [3.736, 7.984, 9.223], [9.553, 9.556, 12.697], [10.49, 10.31, 9.891], [4.227, 7.091, 6.816], [0.634, 2.072, 6.996], [2.06, 8.692, 7.297], [1.59, 6.091, 12.69], [3.872, 0.547, 13.034], [4.174, 5.913, 10.982], [6.135, 4.072, 13.458], [0.045, 2.224, 11.368], [8.485, 3.153, 12.583], [10.15, 5.696, 7.428], [1.551, 7.6, 13.265], [1.544, 3.213, 7.733], [5.978, 0.838, 9.574], [6.539, 0.26, 5.81], [0.088, 8.867, 9.13], [5.784, 6.479, 8.793], [7.687, 3.846, 7.941], [4.573, 2.698, 8.053], [7.235, 7.645, 11.954], [4.863, 7.05, 10.039], [0.469, 8.68, 7.548], [9.09, 5.178, 6.302], [5.957, 7.878, 10.976], [5.279, 3.87, 8.968], [7.867, 0.155, 15.828], [10.352, 9.984, 6.772], [2.583, 2.616, 11.697], [6.409, 6.524, 19.745], [9.738, 0.863, 8.902], [10.016, 3.495, 12.246], [5.798, 6.813, 7.185], [8.886, 5.577, 10.398], [4.536, 1.378, 9.009], [9.944, 0.983, 7.302], [3.575, 8.362, 7.634], [0.181, 8.42, 12.927], [6.461, 5.6, 6.356], [2.853, 8.385, 12.708], [6.073, 9.755, 7.027], [6.469, 1.528, 13.052], [9.519, 5.755, 8.921], [6.605, 8.215, 6.875], [3.15, 3.108, 7.392], [6.627, 10.364, 8.443], [1.504, 2.949, 9.321], [10.481, 7.232, 7.03], [4.506, 1.378, 22.78], [4.485, 10.446, 18.293], [1.004, 8.099, 24.17], [1.002, 9.353, 22.587], [3.023, 7.199, 17.384], [6.253, 5.514, 23.07], [6.656, 5.975, 15.747], [1.006, 6.627, 22.782], [6.252, 4.14, 24.54], [8.0, 9.355, 22.587], [9.754, 5.516, 23.07], [4.506, 2.847, 24.172], [4.149, 5.692, 14.373], [9.609, 6.055, 19.163], [2.697, 0.958, 18.878], [9.669, 8.054, 19.836], [8.004, 6.63, 22.78], [0.033, 1.945, 15.766], [9.248, 2.78, 20.338], [1.007, 4.101, 22.59], [6.646, 0.273, 21.01], [2.366, 0.146, 20.735], [3.642, 5.457, 16.399], [6.56, 0.523, 17.307], [3.719, 9.309, 14.206], [2.756, 1.7, 24.598], [2.754, 4.14, 24.548], [9.423, 4.375, 17.283], [2.298, 6.156, 19.143], [9.749, 1.701, 24.597], [2.756, 6.951, 24.598], [0.86, 4.65, 18.896], [2.88, 2.152, 17.082], [4.604, 8.532, 17.691], [5.156, 1.233, 15.973], [6.253, 9.391, 24.545], [8.004, 1.383, 22.771], [4.504, 6.629, 22.778], [5.214, 7.056, 18.809], [9.752, 0.265, 23.071], [0.723, 3.3, 17.158], [6.253, 6.948, 24.597], [9.754, 6.951, 24.596], [4.51, 9.354, 22.585], [4.501, 4.102, 22.589], [2.754, 0.265, 23.07], [2.704, 5.192, 20.93], [2.226, 7.754, 20.24], [1.003, 1.378, 22.787], [4.355, 4.019, 20.387], [4.506, 8.099, 24.17], [1.468, 9.782, 18.369], [2.754, 9.392, 24.539], [8.004, 2.849, 24.166], [7.518, 1.852, 20.089], [6.551, 8.952, 17.294], [8.004, 4.107, 22.584], [6.258, 1.698, 24.594], [8.003, 8.099, 24.171], [9.752, 4.142, 24.541], [6.256, 0.262, 23.069], [7.858, 0.17, 18.886], [9.927, 5.395, 20.924], [0.962, 9.224, 20.406], [8.116, 9.367, 20.472], [6.995, 7.789, 20.477], [1.004, 2.85, 24.174], [7.214, 2.372, 17.94], [2.755, 5.512, 23.074], [9.749, 9.392, 24.542], [9.255, 8.181, 15.844], [0.576, 6.928, 18.014], [2.178, 10.331, 15.062], [7.582, 5.828, 18.775], [3.305, 2.784, 14.593], [5.91, 5.622, 14.184], [1.796, 7.622, 14.885], [0.856, 1.976, 18.649], [4.933, 3.818, 16.362], [1.68, 1.575, 13.911], [4.693, 8.328, 15.686], [5.858, 2.814, 20.106], [8.066, 8.855, 12.773], [3.152, 4.728, 12.524], [5.897, 5.442, 20.815], [6.745, 6.836, 13.264], [3.818, 4.908, 18.52], [7.356, 4.232, 16.934], [0.834, 8.492, 16.625], [2.983, 2.574, 20.084], [7.302, 8.391, 15.287], [9.029, 1.271, 15.122], [0.715, 3.186, 20.587], [0.586, 3.533, 13.454], [9.982, 4.835, 11.324]]}, "structure_after_r2SCAN": {"cell_angstrom": [10.5, 10.5, 30.0], "elements": "O O O O O O O O O O Si O O Si O Si O Si Si Si O O Si O Si Si O O O O O O O O O Si Si Si Si O O O O Si Si Si Si O O O O O O Si O Si Si Si O Si Si O O O Si O O O O O O O O O Hf O O Hf O O O O Hf Hf O Hf Hf O O O O O O O Hf Hf Hf O O O Hf O O O O Hf O O O O O Hf Hf O O O O Hf O O O Hf Hf O O Hf Hf O O O Hf O Hf O O Hf Hf O Hf O Hf O O O O O O Al O O O Ce O O O Ce O O O Ce Ce O Ce Al Ce O O", "tags": "11111101011001100110110011000111111010000000110010101101010001010100000021221212222211112112111112211221111222121222221121212211222221111121221111111111111111111111111", "positions_angstrom": [[7.766, 2.719, 14.939], [1.815, 5.048, 16.183], [9.077, 10.546, 20.737], [1.458, 0.452, 10.273], [5.566, 9.539, 13.577], [9.697, 0.323, 13.692], [4.453, 9.65, 7.164], [9.584, 10.126, 11.157], [8.537, 1.467, 6.715], [8.425, 7.039, 10.98], [3.922, 2.79, 15.869], [7.376, 3.233, 5.402], [0.946, 4.693, 7.404], [7.126, 2.895, 13.442], [5.635, 0.175, 11.025], [6.876, 3.673, 9.326], [5.668, 2.308, 6.927], [5.327, 0.376, 12.623], [1.49, 2.05, 10.634], [7.638, 4.477, 6.443], [7.495, 4.702, 10.376], [6.975, 2.117, 9.813], [7.037, 1.801, 6.187], [3.736, 7.984, 9.223], [9.499, 9.589, 12.65], [10.498, 10.312, 9.875], [4.227, 7.091, 6.816], [0.634, 2.072, 6.996], [2.06, 8.692, 7.297], [1.531, 6.132, 12.539], [3.763, 0.566, 13.084], [4.21, 5.948, 11.005], [6.1, 4.114, 13.361], [0.034, 2.248, 11.34], [8.48, 3.09, 12.58], [10.15, 5.696, 7.428], [1.468, 7.62, 13.134], [1.544, 3.213, 7.733], [5.978, 0.838, 9.574], [6.539, 0.26, 5.81], [0.088, 8.867, 9.13], [5.784, 6.479, 8.793], [7.687, 3.846, 7.941], [4.573, 2.698, 8.053], [7.22, 7.723, 11.816], [4.859, 7.067, 10.023], [0.469, 8.68, 7.548], [9.09, 5.178, 6.302], [5.948, 7.991, 10.859], [5.279, 3.87, 8.968], [7.916, 0.237, 15.748], [10.352, 9.984, 6.772], [2.582, 2.62, 11.671], [5.872, 6.509, 19.166], [9.738, 0.863, 8.902], [9.994, 3.509, 12.214], [5.798, 6.813, 7.185], [8.855, 5.605, 10.376], [4.536, 1.378, 9.009], [9.944, 0.983, 7.302], [3.575, 8.362, 7.634], [0.061, 8.4, 12.891], [6.461, 5.6, 6.356], [2.709, 8.487, 12.558], [6.073, 9.755, 7.027], [6.369, 1.538, 13.041], [9.519, 5.755, 8.921], [6.605, 8.215, 6.875], [3.15, 3.108, 7.392], [6.627, 10.364, 8.443], [1.504, 2.949, 9.321], [10.481, 7.232, 7.03], [3.854, 1.492, 22.541], [3.956, 10.508, 18.067], [0.351, 8.213, 23.93], [0.349, 9.467, 22.347], [2.689, 7.595, 17.529], [5.6, 5.629, 22.83], [6.681, 6.111, 15.474], [0.354, 6.742, 22.542], [5.6, 4.254, 24.3], [7.348, 9.469, 22.347], [9.101, 5.63, 22.83], [3.853, 2.962, 23.932], [4.094, 5.814, 14.181], [9.192, 6.22, 18.996], [2.237, 1.053, 18.653], [8.948, 8.128, 19.671], [7.351, 6.745, 22.54], [-0.024, 2.111, 15.538], [8.847, 2.79, 20.222], [0.354, 4.216, 22.35], [5.991, 0.365, 20.764], [1.711, 0.313, 20.484], [3.544, 5.964, 16.319], [6.474, 0.745, 16.999], [3.539, 9.228, 14.174], [2.103, 1.814, 24.358], [2.101, 4.255, 24.308], [9.166, 4.529, 16.856], [1.791, 6.329, 18.996], [9.096, 1.815, 24.357], [2.103, 7.066, 24.358], [0.384, 4.843, 18.662], [2.574, 2.352, 16.689], [4.489, 8.65, 17.706], [5.032, 1.62, 15.885], [5.6, 9.506, 24.306], [7.352, 1.497, 22.532], [3.851, 6.744, 22.539], [5.093, 6.595, 17.732], [9.099, 0.379, 22.831], [0.545, 3.647, 16.9], [5.6, 7.063, 24.357], [9.101, 7.065, 24.356], [3.857, 9.468, 22.345], [3.848, 4.217, 22.349], [2.101, 0.38, 22.83], [2.089, 5.23, 20.72], [1.471, 7.85, 20.186], [0.35, 1.492, 22.547], [3.855, 4.151, 20.187], [3.853, 8.213, 23.93], [0.855, 9.964, 18.17], [2.101, 9.506, 24.299], [7.351, 2.963, 23.926], [7.052, 1.969, 20.015], [6.21, 9.23, 16.861], [7.351, 4.221, 22.344], [5.606, 1.812, 24.355], [7.35, 8.214, 23.931], [9.1, 4.257, 24.302], [5.603, 0.377, 22.83], [7.346, 0.267, 18.748], [9.372, 5.484, 20.712], [0.297, 9.393, 20.191], [7.401, 9.422, 20.268], [5.946, 8.136, 19.414], [0.351, 2.965, 23.934], [7.011, 2.545, 17.852], [2.102, 5.627, 22.835], [9.096, 9.506, 24.302], [9.134, 8.214, 15.569], [0.136, 7.169, 17.832], [2.057, 10.315, 15.06], [7.261, 5.808, 18.633], [3.311, 3.057, 14.344], [5.844, 5.698, 13.981], [1.802, 7.658, 14.743], [0.539, 2.23, 18.32], [4.679, 4.174, 16.295], [1.668, 1.662, 14.011], [4.319, 8.112, 15.686], [5.487, 3.08, 19.956], [7.98, 8.949, 12.676], [3.078, 4.728, 12.509], [5.286, 5.769, 20.458], [6.698, 6.888, 13.076], [3.302, 5.103, 18.441], [7.11, 4.327, 16.727], [0.654, 8.631, 16.458], [2.621, 2.626, 19.822], [7.2, 8.402, 15.09], [8.99, 1.367, 14.99], [0.289, 3.315, 20.352], [0.613, 3.616, 13.377], [9.915, 4.86, 11.331]]}, "run_times": ["melt and quench of 2 cells with the learned potential PET-MAD, 64 runs (167 atoms): 2,063 to 5,557 s each on 4 vCPUs (AMD EPYC, Intel Xeon).", "r²SCAN relaxation, 128 runs (167 atoms): 404 to 10,695 s each on 16 vCPUs (AMD EPYC, Intel Xeon).", "HSE06 single point, 3 runs (167 atoms): 471 to 1,102 s each on 16 vCPUs (AMD EPYC, Intel Xeon)."]}